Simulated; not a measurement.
{"formula": "YbPO4", "space_group": "I4_1/amd", "property": "a calculation that gave no result", "of": "the electronic and static permittivities, Born charges and optical vibrations at Γ", "method": {"name": "the dielectric response, starting from the crystal as relaxed in HSE06", "program": "our DFT code", "in_general": "Perturbation theory gives the electronic permittivity and, except in most magnets, the Born charges. Where it can't take the ground state's functional, another stands in. Harmonic vibrations give the ions' part. Against measurements, r²SCAN's electronic permittivity was typically 5% off (HSE06's 2%), at worst 31% high or 66% low, and the top frequency 3%. Across 120 crystals, r²SCAN's static permittivity was typically 4% off below 20, and 21% above. Our DFT code gives the electrons' response and force constants. A repeat uses VASP. Our own scripts take slopes where runs give only forces or Berry phases, impose symmetry and sum rules, find the modes, and apply Gonze and Lee's formulas."}, "notes": ["Its times may leave out other runs that it had begun."], "structure": {"origin_choice": 2, "cell": {"a": 6.855, "c": 5.962}, "sites": [["Yb", "4a", 0, 0.75, 0.125], ["P", "4b", 0, 0.25, 0.375], ["O", "16h", 0, 0.0751, 0.2135]], "relaxed_in": "HSE06", "starting_structure": "a measured one from the Crystallography Open Database"}, "notes_on_the_results": {"notes": ["The electrons, or their response, did not reach self-consistency."]}, "run_times": {"this_calculation": ["Our DFT code, HSE06 DFPT Γ-point phonons with their ground state, with its SCF unconverged, 2 runs (24 atoms, 16 k-points, spin-polarised): 53 s to 2.5 min each on 32 vCPUs (Intel Xeon)."]}}